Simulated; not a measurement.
{"material": "amorphous SiO₂/largely crystalline HfO₂ with an oxide layer of 50% In and 50% Sc", "family": "dipole layers between amorphous silica and largely crystalline hafnia", "design": {"dopant": "In", "codopant": "Sc", "share": 50}, "added_cations_1e14_per_cm2": {"In": 3.63, "Sc": 3.63}, "method": "Learned potentials made this structure. NEP89 quenched the two films, and PET-MAD relaxed them, and then, with every mass set to 25 u, melted the middle of the stack at 5000 K, held it at 3200 K for 4.5 ps, cooled it to 1400 K in 9 ps and then to 100 K, and relaxed it. r²SCAN at 500 eV (PAW, Γ point, dipole correction) then relaxed it for up to 12 steps, towards 0.12 eV/Å. Atoms tagged 0 stayed where the potentials put them, and those tagged 2 moved as one body. The undoped stacks' and crystalline oxides' values were calculated beforehand in the DFT code, with the same PAW files. A threshold shift is the vacuum step of a blank, which is the same stack with a layer of HfO₂, less this stack's.", "check_against_measurements": "This method missed its check: for six elements, differences between mean shifts were 0.32 V off, where 0.25 was allowed and predicting no change gives 0.44. That supports a large change's direction, and not its size. The other quantities are unchecked. No measured shift was compared for In. Measured with Sc alone, in other stacks: −0.05 V for a whole film of its oxide, with fixed charge taken out (Adachi et al., ECS Transactions 11(4), 157, 2007).", "limits": "There is no silicon channel, gate metal or fixed charge, and the layer was put at the interface by hand. The potentials have no explicit long-range electrostatics. PET-MAD's energies favour large dipoles more than r²SCAN's do, so it probably exaggerates differences between layers. The slab's free faces can set its gap. The melt's height is fixed by an assumed volume for each oxide, which the added thickness mostly repeats.", "note": "This is one small glass. Its step scatters from glass to glass by 0.6 to 1.2 V, depending on the layer, so only the mean of many is a prediction. A state's shares are as the DFT code divides it among the atoms, and another division would give other shares.", "zero_of_the_shifts": "The blank only adds HfO₂ to HfO₂, which should shift nothing, yet its vacuum step lies 0.26 ± 0.05 V from that of the stack with no layer, for an unknown cause. So the zero of these shifts is unsure by about that much, and those from the blank were mostly more negative than the measured ones. This layer's mean shift is negative from the blank and positive from the stack with no layer, so the calculation doesn't show which way it moves a threshold.", "threshold_shift_of_all_cells_V": {"mean": -0.08, "standard_error": 0.066, "cells": 127, "mean_from_the_stack_with_no_layer": 0.192}, "r2SCAN": {"vacuum_step_hafnia_less_silica_eV": -0.569, "slab_gap_eV": 3.481, "highest_filled_state_shares": {"O": 0.95, "Si": 0.02, "Hf": 0.01, "In": 0.02, "Sc": 0.0}, "lowest_empty_state_shares": {"O": 0.55, "Si": 0.03, "Hf": 0.08, "In": 0.29, "Sc": 0.05}, "threshold_shift_V": 0.021, "largest_force_left_eV_per_angstrom": 0.112, "dopants": {"In": {"effective_coordination_number": 5.02, "oxygen_bond_angstrom": 2.156, "share_of_its_oxygens_on_Si": 0.56, "share_of_its_oxygens_on_Hf": 0.56}, "Sc": {"effective_coordination_number": 4.72, "oxygen_bond_angstrom": 2.055, "share_of_its_oxygens_on_Si": 0.81, "share_of_its_oxygens_on_Hf": 0.19}}, "Si_O_Si_bridges": 40, "oxygens_on_one_Si": 17, "O_O_bonds": 0}, "structure_from_the_learned_potentials": {"cell_angstrom": [10.5, 10.5, 29.0], "elements": "O O Si Si O O O O O Si O O O Si Si Si O O Si O Si O O Si O Si O Si O O O O O O O Si Si O Si O Si Si Si O O O Si Si O Si O O O O Si O O Si O O O O O O Si O O O O O Si O Hf O O O O Hf Hf Hf O O O O O Hf O Hf O Hf O O O O Hf Hf O O Hf O O O Hf Hf Hf O O O O Hf O O Hf O O Hf Hf O O O O O O O O Hf O Hf O O O O Hf O O O Hf Hf O Hf O O Hf O O O In O Sc O O Sc O Sc O O In Sc O In O O In O", "tags": "01011100010100111110101100111011011000000010000101000001101110110101001122121222111121212111222212121112122211222112112212211112111212212221121211111111111111111111", "positions_angstrom": [[4.548, 9.423, 6.378], [9.672, 3.585, 9.52], [1.286, 8.733, 8.987], [0.303, 2.15, 15.811], [9.03, 8.489, 17.581], [3.21, 1.024, 10.456], [8.358, 1.677, 8.548], [8.595, 7.397, 7.841], [8.01, 4.345, 7.653], [4.174, 6.353, 10.412], [7.079, 8.586, 5.888], [1.504, 1.454, 15.021], [4.397, 6.359, 8.765], [4.321, 5.8, 7.268], [4.517, 8.973, 12.36], [1.55, 7.33, 14.851], [8.86, 8.598, 10.188], [2.102, 3.412, 10.036], [8.942, 8.668, 11.817], [0.946, 1.65, 8.53], [9.363, 7.343, 9.27], [2.76, 8.645, 8.299], [5.998, 1.23, 9.807], [4.584, 3.96, 12.365], [8.089, 6.135, 5.662], [7.242, 4.876, 6.309], [7.426, 1.639, 13.761], [4.812, 1.136, 10.898], [5.238, 8.257, 13.585], [6.336, 0.711, 5.406], [4.228, 7.849, 11.124], [2.573, 6.014, 10.653], [6.229, 2.314, 7.445], [4.983, 5.219, 11.294], [3.041, 9.497, 12.86], [0.662, 1.818, 6.919], [0.393, 9.435, 6.312], [3.767, 2.085, 8.38], [6.037, 2.273, 5.848], [2.039, 2.406, 6.343], [8.977, 3.139, 8.117], [6.831, 1.205, 8.446], [2.419, 1.956, 9.368], [0.237, 0.528, 6.013], [6.647, 10.227, 7.825], [4.456, 2.57, 5.707], [3.451, 2.866, 6.962], [8.168, 0.216, 13.901], [1.895, 8.942, 5.87], [2.019, 4.549, 11.18], [9.952, 2.892, 6.834], [6.951, 3.549, 5.336], [3.434, 4.455, 7.245], [9.718, 8.455, 5.719], [8.378, 7.651, 6.254], [4.93, 2.541, 11.678], [10.214, 1.256, 17.107], [3.227, 8.516, 6.725], [8.136, 5.644, 14.354], [10.366, 7.98, 12.28], [9.732, 3.176, 14.996], [3.613, 6.975, 6.398], [0.456, 4.877, 11.503], [8.647, 4.323, 12.083], [6.135, 9.835, 6.328], [8.983, 6.007, 10.122], [0.512, 7.299, 9.163], [8.0, 7.528, 12.516], [0.296, 9.447, 7.925], [5.799, 5.492, 6.702], [9.489, 4.594, 10.74], [1.452, 9.371, 10.414], [1.481, 0.126, 22.134], [5.316, 8.88, 21.655], [6.17, 7.162, 19.849], [0.113, 0.13, 23.607], [1.08, 7.114, 19.949], [9.318, 1.876, 23.234], [1.48, 7.126, 22.133], [9.318, 8.875, 23.237], [2.239, 6.965, 13.461], [6.546, 7.39, 16.152], [4.153, 0.364, 19.347], [7.342, 9.518, 14.704], [5.361, 7.129, 23.613], [7.456, 7.23, 17.961], [8.173, 0.126, 23.663], [5.116, 5.182, 19.584], [2.593, 1.876, 21.85], [10.166, 5.342, 19.523], [1.156, 3.721, 19.942], [3.82, 3.45, 16.644], [0.114, 7.129, 23.608], [8.173, 3.627, 23.661], [4.066, 8.875, 23.238], [6.73, 7.126, 22.139], [9.239, 3.39, 19.039], [0.066, 5.382, 21.65], [2.547, 10.353, 18.336], [7.841, 1.877, 21.851], [7.139, 3.557, 15.903], [8.777, 5.46, 17.572], [7.525, 3.744, 17.902], [1.481, 3.626, 22.133], [5.294, 9.098, 19.591], [8.172, 7.126, 23.664], [5.362, 0.128, 23.612], [7.842, 5.377, 21.85], [1.016, 8.967, 17.919], [5.45, 1.863, 19.537], [7.844, 8.876, 21.851], [5.362, 3.628, 23.613], [4.065, 5.376, 23.239], [6.148, 2.152, 17.678], [1.008, 3.444, 16.615], [4.066, 1.875, 23.24], [5.272, 2.715, 15.634], [6.321, 9.065, 17.933], [0.066, 8.881, 21.651], [5.315, 5.381, 21.656], [3.45, 5.665, 18.634], [0.113, 3.628, 23.606], [2.92, 3.627, 23.661], [9.534, 0.403, 14.743], [1.952, 1.777, 18.338], [0.049, 1.73, 19.341], [6.606, 3.633, 19.953], [6.73, 0.125, 22.14], [6.527, 0.185, 20.108], [9.341, 0.165, 19.485], [0.109, 6.486, 14.799], [2.921, 0.126, 23.662], [2.197, 7.158, 18.153], [0.066, 1.881, 21.648], [2.594, 8.877, 21.847], [1.297, 10.491, 20.023], [9.317, 5.376, 23.235], [6.729, 3.627, 22.139], [5.314, 1.882, 21.655], [2.456, 3.772, 18.108], [3.477, 8.462, 19.002], [2.92, 7.126, 23.66], [10.111, 8.842, 19.507], [2.593, 5.377, 21.849], [1.139, 8.925, 15.0], [5.206, 10.293, 11.726], [2.763, 10.426, 14.76], [4.064, 3.384, 19.477], [6.908, 7.366, 14.257], [3.524, 9.748, 16.611], [2.339, 6.904, 16.184], [7.931, 3.546, 14.009], [8.975, 7.056, 19.662], [1.831, 8.087, 11.878], [6.317, 5.335, 18.025], [4.802, 0.857, 15.058], [5.616, 9.526, 15.993], [9.471, 6.158, 13.051], [5.326, 3.905, 13.808], [10.2, 5.008, 16.137], [0.922, 5.49, 17.966], [2.939, 4.098, 12.431], [10.05, 9.696, 16.286], [8.564, 10.113, 12.4]]}, "structure_after_r2SCAN": {"cell_angstrom": [10.5, 10.5, 29.0], "elements": "O O Si Si O O O O O Si O O O Si Si Si O O Si O Si O O Si O Si O Si O O O O O O O Si Si O Si O Si Si Si O O O Si Si O Si O O O O Si O O Si O O O O O O Si O O O O O Si O Hf O O O O Hf Hf Hf O O O O O Hf O Hf O Hf O O O O Hf Hf O O Hf O O O Hf Hf Hf O O O O Hf O O Hf O O Hf Hf O O O O O O O O Hf O Hf O O O O Hf O O O Hf Hf O Hf O O Hf O O O In O Sc O O Sc O Sc O O In Sc O In O O In O", "tags": "01011100010100111110101100111011011000000010000101000001101110110101001122121222111121212111222212121112122211222112112212211112111212212221121211111111111111111111", "positions_angstrom": [[4.548, 9.423, 6.378], [9.711, 3.584, 9.482], [1.286, 8.733, 8.987], [-0.1, 1.973, 15.503], [8.649, 8.378, 17.371], [3.174, 0.996, 10.424], [8.358, 1.677, 8.548], [8.595, 7.397, 7.841], [8.01, 4.345, 7.653], [4.129, 6.364, 10.394], [7.079, 8.586, 5.888], [1.26, 1.501, 14.759], [4.397, 6.359, 8.765], [4.321, 5.8, 7.268], [4.384, 9.006, 12.332], [1.32, 7.272, 14.722], [8.806, 8.606, 10.114], [2.091, 3.418, 10.013], [8.824, 8.643, 11.74], [0.946, 1.65, 8.53], [9.362, 7.342, 9.257], [2.76, 8.645, 8.299], [5.995, 1.214, 9.806], [4.513, 3.964, 12.296], [8.089, 6.135, 5.662], [7.242, 4.876, 6.309], [7.18, 1.57, 13.557], [4.774, 1.131, 10.861], [5.068, 8.361, 13.628], [6.336, 0.711, 5.406], [4.192, 7.842, 11.122], [2.527, 6.007, 10.608], [6.229, 2.314, 7.445], [4.934, 5.228, 11.264], [2.881, 9.48, 12.752], [0.662, 1.818, 6.919], [0.393, 9.435, 6.312], [3.767, 2.085, 8.38], [6.037, 2.273, 5.848], [2.039, 2.406, 6.343], [8.977, 3.139, 8.117], [6.831, 1.205, 8.446], [2.406, 1.959, 9.36], [0.237, 0.528, 6.013], [6.647, 10.227, 7.825], [4.456, 2.57, 5.707], [3.451, 2.866, 6.962], [8.015, 0.224, 13.764], [1.895, 8.942, 5.87], [1.968, 4.552, 11.155], [9.952, 2.892, 6.834], [6.951, 3.549, 5.336], [3.434, 4.455, 7.245], [9.718, 8.455, 5.719], [8.378, 7.651, 6.254], [4.854, 2.562, 11.587], [9.919, 1.089, 16.891], [3.227, 8.516, 6.725], [7.952, 5.601, 14.234], [10.225, 7.923, 12.199], [9.414, 3.105, 14.7], [3.613, 6.975, 6.398], [0.403, 4.846, 11.488], [8.525, 4.291, 11.964], [6.135, 9.835, 6.328], [8.984, 6.005, 10.101], [0.512, 7.299, 9.163], [7.836, 7.516, 12.386], [0.296, 9.447, 7.925], [5.799, 5.492, 6.702], [9.457, 4.57, 10.697], [1.411, 9.394, 10.397], [1.044, 0.023, 21.895], [4.879, 8.777, 21.416], [5.774, 7.063, 19.629], [-0.324, 0.027, 23.368], [0.664, 6.993, 19.728], [8.882, 1.772, 22.995], [1.044, 7.023, 21.894], [8.882, 8.771, 22.998], [2.078, 6.907, 13.36], [6.265, 7.274, 15.952], [3.751, 0.259, 19.122], [7.32, 9.488, 14.641], [4.924, 7.026, 23.374], [7.082, 7.116, 17.808], [7.736, 0.022, 23.423], [4.709, 5.074, 19.351], [2.156, 1.773, 21.611], [9.797, 5.26, 19.283], [0.752, 3.644, 19.692], [3.46, 3.368, 16.392], [-0.323, 7.026, 23.368], [7.736, 3.523, 23.422], [3.629, 8.772, 22.999], [6.293, 7.023, 21.9], [8.855, 3.267, 18.826], [-0.371, 5.279, 21.411], [2.155, 10.248, 18.104], [7.404, 1.773, 21.612], [6.906, 3.443, 15.753], [8.408, 5.365, 17.411], [7.161, 3.659, 17.739], [1.044, 3.523, 21.894], [4.892, 9.003, 19.356], [7.736, 7.022, 23.425], [4.925, 0.025, 23.372], [7.405, 5.274, 21.611], [0.632, 8.841, 17.681], [5.028, 1.757, 19.316], [7.407, 8.772, 21.612], [4.925, 3.525, 23.374], [3.628, 5.272, 23.0], [5.756, 2.068, 17.454], [0.542, 3.278, 16.447], [3.629, 1.772, 23.001], [4.996, 2.622, 15.526], [5.924, 8.943, 17.695], [-0.37, 8.777, 21.411], [4.878, 5.278, 21.417], [3.04, 5.547, 18.439], [-0.324, 3.524, 23.366], [2.484, 3.524, 23.422], [9.391, 0.529, 14.594], [1.613, 1.677, 18.147], [-0.329, 1.629, 19.077], [6.197, 3.525, 19.726], [6.294, 0.022, 21.9], [6.116, 0.086, 19.865], [8.941, 0.074, 19.231], [-0.088, 6.388, 14.664], [2.484, 0.023, 23.423], [1.823, 7.053, 17.97], [-0.371, 1.778, 21.409], [2.158, 8.773, 21.608], [0.876, 10.369, 19.776], [8.88, 5.273, 22.996], [6.293, 3.523, 21.9], [4.878, 1.778, 21.416], [2.061, 3.661, 17.837], [3.066, 8.376, 18.812], [2.483, 7.023, 23.421], [9.715, 8.765, 19.281], [2.156, 5.273, 21.61], [0.838, 8.857, 14.799], [5.127, 10.298, 11.716], [2.458, 10.424, 14.606], [3.67, 3.275, 19.215], [6.757, 7.318, 14.137], [3.21, 9.715, 16.414], [2.147, 6.884, 16.027], [7.598, 3.506, 13.824], [8.569, 6.969, 19.461], [1.695, 8.043, 11.82], [5.927, 5.242, 17.805], [4.565, 0.793, 14.862], [5.326, 9.43, 15.736], [9.3, 6.114, 12.932], [5.277, 3.9, 13.714], [9.789, 4.876, 15.918], [0.532, 5.415, 17.69], [2.879, 4.106, 12.41], [9.686, 9.567, 16.077], [8.48, 10.097, 12.305]]}, "run_times": ["melt and quench of 2 cells with the learned potential PET-MAD, 64 runs (164 atoms): 2,557 to 7,213 s each on 4 vCPUs (AMD EPYC, Intel Xeon).", "r²SCAN relaxation, 128 runs (164 atoms): 101 to 719 s each on 16 vCPUs (AMD EPYC, Intel Xeon).", "HSE06 single point, 4 runs (164 atoms): 594 to 761 s each on 16 vCPUs (AMD EPYC, Intel Xeon)."]}